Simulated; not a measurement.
{"formula": "GeSe0.219S1.781", "space_group": "I-42d", "property": "random alloy", "of": {"alloy": "Ge(Se1-xSx)2", "x": 0.891}, "method": {"name": "r²SCAN+rVV10 on a special quasirandom cell of 96 atoms, at 0 K and without the entropy of mixing; the gap is HSE06's without spin–orbit coupling, self-consistent on one k-point, plus what a dense mesh adds in the end members, and with degenerate band edges averaged", "program": "The DFT code, and icet 4.0 for the arrangement", "known_error": "In our tests on 150 semiconductors to which it gave 1 to 4 eV, HSE06 missed the measured gap by 0.3 eV on average, and was up to about 1 eV too narrow in ionic ones."}, "notes": ["The distances are means over each shared site's 2 nearest atoms.", "The formation energy is relative to diamond Ge, trigonal Se and orthorhombic S₈."], "caution": "Some of these results are doubtful; see the notes after them.", "structure": {"cell": {"a": 5.588, "c": 9.127}, "sites": [["Ge", "4a", 0, 0, 0], [{"Se": 0.109, "S": 0.891}, "8d", 0.2378, 0.25, 0.125]], "relaxed_in": "r²SCAN+rVV10", "starting_structure": "one between the relaxed GeSe2 and GeS2, both begun in the structure of GeSe2, which is a calculated one from the Materials Project"}, "values": {"band_gap_eV": 3.24, "band_gap_with_spin_orbit_eV": 3.23, "gap_type": null, "bowing_at_this_x_eV": null, "end_members_gaps_in_this_structure_eV": {"GeSe2": 2.37, "GeS2": 3.56}, "mixing_energy_meV_per_atom": 2.4, "interaction_parameter_eV_per_shared_site": 0.037, "formation_energy_eV_per_atom": -0.387, "density_g_per_cm3": 3.43, "volume_Å3_per_atom": 23.75, "volume_above_vegards_law_percent": 0.3, "mean_nearest_neighbour_distances_Å": {"Ge–Se": 2.35, "Ge–S": 2.23}}, "ground_state": {"method": "r²SCAN+rVV10", "program": "dft", "energy_above_hull_meV_per_atom": 2}, "notes_on_the_results": {"notes": ["The valence top has only 34% of its weight at Γ, unlike an end member's, so the gap counts as neither direct nor indirect. It may be narrower in a larger cell.", "The bowing has no value, since a band edge is unlike the end members'. Taken as they stand, the gaps would give 1.92 eV.", "The structure is the supercell's average, in GeSe2's symmetry, and the atoms lie up to 0.18 Å from its sites. A learned potential took the relaxation's first steps, and DFT finished it."]}, "run_times": {"this_property": ["r²SCAN+rVV10 single point, 2 runs (6 atoms): 11 s (75 k-points, spin-polarised) and 11 s (245 k-points) on 4 vCPUs (Intel Xeon 6975P-C).", "r²SCAN+rVV10 relaxation (6 atoms, 75 k-points, 7 steps): 14 s on 4 vCPUs (Intel Xeon Platinum 8488C).", "r²SCAN+rVV10 single point with band energies, 3 runs (6 atoms, 75 k-points): from 5 s (bands at 6 k-points) to 13 s (bands at 29 k-points) on 4 vCPUs (Intel Xeon), summing to 28 s.", "The learned potential PET-MAD, first guess at the structure, which DFT may not use (6 atoms): 13 s on 4 vCPUs (AMD EPYC).", "r²SCAN+rVV10 single point, 5 runs (6 atoms): from 6 s (75 k-points, spin-polarised) to 10 s (128 k-points) on 4 vCPUs (AMD EPYC), summing to 38 s.", "r²SCAN+rVV10 relaxation, 2 runs (6 atoms, 75 k-points, 6 steps): 11 s each on 4 vCPUs (AMD EPYC).", "r²SCAN+rVV10 relaxation (96 atoms, 2×2×2 k-mesh, 7 steps): 2.9 min on 16 vCPUs (AMD EPYC).", "r²SCAN+rVV10 single point with band energies, 5 runs (6 atoms): from 5 s (75 k-points, bands at 18 k-points) to 9 s (75 k-points, bands at 61 k-points) on 4 vCPUs (AMD EPYC), summing to 32 s.", "r²SCAN+rVV10 single point with band energies (96 atoms, 1 k-point, bands at 15 k-points): 1.7 min on 16 vCPUs (AMD EPYC).", "The learned potential PET-MAD, relaxations of the shaken end members, with the choice of their supercell (96 atoms): 49 s on 4 vCPUs (AMD EPYC).", "HSE06 single point with band energies, 4 runs (6 atoms, bands at 6 k-points): from 10 s to 26 s (both of those: 75 k-points) on 16 vCPUs (AMD EPYC), summing to 68 s.", "icet and the learned potential PET-MAD, search for a special quasirandom structure, and its relaxation to start DFT from (96 atoms): 62 s on 4 vCPUs (AMD EPYC).", "r²SCAN+rVV10+SOC single point with band energies, 2 runs (6 atoms, 16 k-points, bands at 6 k-points): 10 to 14 s each on 4 vCPUs (AMD EPYC).", "r²SCAN+rVV10+SOC single point with band energies (96 atoms, 1 k-point, bands at 2 k-points): 1.9 min on 16 vCPUs (AMD EPYC).", "HSE06 single point with unfolded bands (96 atoms, 1 k-point, bands at 6 k-points): 54 min on 16 vCPUs (AMD EPYC).", "Together these used 17 vCPU-hours.", "Its runs, timed or not, include those on its pure end members."]}}